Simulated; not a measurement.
{"formula": "K3AlP2", "space_group": "P-1", "property": "band gap under pressure", "method": {"name": "r²SCAN+rVV10, from cells of slightly less and more volume with the shape and atoms relaxed, at 0 K", "program": "dft", "known_error": "In our tests of r²SCAN on nine mostly stiff crystals without moments, the gap's dE/d ln V was on average 1.0 eV from the measured one and its dE/dP 7 meV per GPa, though a soft crystal's error per GPa can be many times that."}, "caution": "Some of these results are doubtful; see the notes after them.", "structure": {"cell": {"a": 8.789, "b": 11.744, "c": 15.141, "alpha": 72.58, "beta": 73.25, "gamma": 71.86}, "sites": [["K", "2i", 0.0134, 0.3792, 0.0851], ["K", "2i", 0.0092, 0.425, 0.6597], ["K", "2i", 0.0367, 0.0813, 0.2432], ["K", "2i", 0.1552, 0.0842, 0.807], ["K", "2i", 0.1785, 0.9197, 0.4719], ["K", "2i", 0.2809, 0.2485, 0.8818], ["K", "2i", 0.31, 0.7624, 0.1821], ["K", "2i", 0.3222, 0.398, 0.194], ["K", "2i", 0.326, 0.6217, 0.482], ["K", "2i", 0.3371, 0.573, 0.7448], ["K", "2i", 0.4642, 0.9004, 0.6504], ["K", "2i", 0.4796, 0.1075, 0.0874], ["Al", "2i", 0.0927, 0.8574, 0.9912], ["Al", "2i", 0.1399, 0.2669, 0.4462], ["Al", "2i", 0.3434, 0.6114, 0.9904], ["Al", "2i", 0.3491, 0.2213, 0.5748], ["P", "2i", 0.0126, 0.7072, 0.6568], ["P", "2i", 0.0911, 0.6615, 0.1056], ["P", "2i", 0.1363, 0.1286, 0.5918], ["P", "2i", 0.1722, 0.0128, 0.0377], ["P", "2i", 0.2805, 0.7803, 0.8576], ["P", "2i", 0.3422, 0.3688, 0.4307], ["P", "2i", 0.406, 0.4092, 0.9604], ["P", "2i", 0.4954, 0.828, 0.318]], "relaxed_in": "r²SCAN+rVV10", "starting_structure": "a measured one from the Crystallography Open Database"}, "values": {"gap_slope_with_pressure_meV_per_GPa": 43.5, "gap_slope_with_log_volume_eV": -0.95, "least_direct_gap_slope_with_log_volume_eV": -0.95, "hydrostatic_bulk_modulus_GPa": 21.9}, "ground_state": {"method": "r²SCAN+rVV10", "program": "dft", "energy_above_hull_meV_per_atom": 0, "band_gap_eV": 1.03, "magnetic_order": "none"}, "notes_on_the_results": {"notes": ["With 2% less and more volume (steps of 0.02 in ln V), and the shape and atoms relaxed, the pressure changes by +0.45 and −0.42 GPa, which is a bulk modulus of 21.9 GPa. Each 1% of volume changes a by 0.42%, b by 0.33% and c by 0.21%, and the angles too.", "The r²SCAN+rVV10 gap changes by +18 meV when squeezed and by −20 meV when stretched, so dE/d ln V is −0.95 eV and dE/dP is 43.5 meV per GPa.", "The gap stays direct, so the least direct gap has nearly the same slope.", "A slope of under 1 eV in the volume is within the method's error, so even its sign is unsure.", "The remaining notes are on the crystal's structure and ground state.", "An estimate puts this formula's other structure higher. It rests on a stored DFT result in the DFT code's r²SCAN, shifted by a fit to the scale of the DFT code's r²SCAN+rVV10. Only the shift depends on a structure that a learned potential relaxed.", "At its size, the gap in r²SCAN+rVV10 is typically 20 to 40% too narrow, by our tests, and can be under half the real one."]}, "run_times": {"this_property": ["r²SCAN+rVV10 relaxation in a fixed cell, 11 runs (48 atoms, 32 k-points): from 56 s to 5.0 min (both of those: 5 steps) on 16 vCPUs, summing to 27 min.", "r²SCAN+rVV10 single point with band energies, 3 runs (48 atoms, 8 k-points, bands at 40 k-points): 49 to 69 s each on 16 vCPUs (Intel Xeon), summing to 3.1 min.", "Together these used 8.1 vCPU-hours."]}}